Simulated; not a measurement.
{"formula": "CuHg2InS4", "space_group": "Pmn2_1", "property": "point defect", "of": {"defect": "Hg vacancy"}, "method": {"name": "r²SCAN supercell at one k-point, searched from several starting structures in PBEsol, corrected for its size, and set against HSE06's band edges", "program": "VASP 6.6.1, with our DFT code for the band edges and the permittivity, and pydefect 0.10.1 for the correction", "known_error": "This sort of defect wasn't checked systematically, but donors' levels deeper than 0.1 eV were 0.4 eV from measured ones on average, and anion vacancies' 0.6 eV; formation energies were 0.5 eV off for Schottky and Frenkel pairs, nearly all in halides, and a like calculation of neutral oxygen vacancies was 0.8 eV off; those tests had no host whose gap r²SCAN closes."}, "notes": ["Charges from +2 to −2 were calculated, in a supercell of 48 atoms whose images lie 9.7 Å apart. There, at one mean-value k-point, away from Γ, VASP relaxed 34 defect structures with PBEsol, and then, with r²SCAN, the best at each charge that the defect held. A relaxation stops, often at its first step in the second functional, once it is predicted to gain under 4 meV more in the first or 8 meV in the second, and that gain is counted. One that runs out of steps may have up to 50 meV left. The size correction (after Kumagai and Oba) uses a static permittivity of 15.2 to 17.7 by axis, from our DFT code's perturbation theory with r²SCAN. That functional gives this crystal next to no gap, so the permittivity is a rough one, from a coarse k-mesh that avoids the points of high symmetry.", "At a charge of 0 or above, the vacancy's holes can bond the anions around it in many ways. So further starting structures brought those anions together, or moved one towards the empty site. The most promising new structures, if any, were also relaxed in r²SCAN, and count where it finds them clearly lower. A still lower one isn't ruled out.", "The remaining notes are on the crystal's structure and ground state.", "r²SCAN puts Cu's and Ag's filled d levels too high, so such a compound's gap is typically 0.6 to 1.1 eV too narrow, and can close."], "caution": "Some of these results are doubtful; see the notes after them.", "values": {"host_band_gap_eV": 0.72, "stable_charges": [0, -2], "transition_levels": [{"charges": "0/-2", "above_valence_band_eV": 0.24, "below_conduction_band_eV": 0.48}], "formation_energy_with_fermi_level_at_valence_band_top_eV": {"+2": 1.9, "0": 1.8, "-2": 2.29}, "formation_energy_with_fermi_level_in_mid_gap_eV": 1.56, "growth_for_these_energies": {"favours_the_defect": "most", "chemical_potentials_from_elements_at_0_K_eV": {"Hg": -0.29}, "in_equilibrium_with": ["the phases into which the crystal would decompose, in its place", "solid HgS from the Materials Project", "solid CuInS₂ from the Materials Project", "solid Cu₂InS₃ from Alexandria", "solid HgIn₂S₄ from the Materials Project"]}, "opposite_growth": {"chemical_potentials_from_elements_at_0_K_eV": {"Hg": 0.0}, "in_equilibrium_with": ["the phases into which the crystal would decompose, in its place", "elemental Hg"], "adds_to_formation_energy_eV": 0.29}}, "structure": {"cell": {"a": 8.022, "b": 7.059, "c": 6.648}, "sites": [["Cu", "2a", 0, 0.1621, 0], ["Hg", "4b", 0.2488, 0.3318, 0.4942], ["In", "2a", 0, 0.8377, 0.4979], ["S", "2a", 0, 0.1577, 0.6538], ["S", "2a", 0, 0.8601, 0.1239], ["S", "4b", 0.2359, 0.3202, 0.1069]], "relaxed_in": "r²SCAN", "starting_structure": "a calculated one from the Alexandria database"}, "ground_state": {"method": "r²SCAN", "program": "our DFT code", "energy_above_hull_meV_per_atom": 15, "magnetic_order": "none"}, "notes_on_the_results": {"notes": ["Aligned by the mean electrostatic potential, HSE06's valence-band top lies 0.53 eV below r²SCAN's, and its conduction-band bottom 0.18 eV above r²SCAN's, whose gap is 0.01 eV with the supercell's settings. Since its bands meet or nearly do, r²SCAN's edges needn't be the same states as HSE06's, so whatever rests on them is rough. Spin–orbit coupling is left out, and may narrow that gap by up to a few tenths of an eV. Unless it is said below, a deep level stays put while those edges move, so its depth changes by that edge's shift.", "The level (0/−2) takes more than one electron at once (negative U), and there the charge −1 lies 0.12 eV higher by a hydrogen-like estimate. No positive state was found to be stable in the gap (though the crossing (+2/0) lies only 0.05 eV inside the valence band).", "At a charge of −2, its 4 nearest S (at first 2.57 Å away) move about 0.15 Å inwards. At a charge of 0, one S atom nearby moves 1.0 Å towards the site, and then has 1 S at 2.13 Å, 1 Cu at 2.28 Å and 1 In at 2.57 Å, while one other S atom moves 0.9 Å towards the site.", "At a charge of +2 it or the atoms near it can rearrange, but the best such structure that was found misses being stable by 0.10 eV where it comes nearest: one S atom nearby moves 2.0 Å towards the site, and then has 2 S at 2.11 Å.", "These energies put the crystal 15 meV per atom above its competing phases of other formulas, which is within the functional's error, so it is taken as level with them, which narrows the chemical potentials' range or fixes them.", "The level (0/−2) lies inside r²SCAN's own valence band, and would leave the gap if it moved with that edge to HSE06's. Only the nearest neighbours are listed, so longer bonds may be left out."]}, "run_times": {"this_property": ["Our DFT code, r²SCAN single point (16 atoms, 36 k-points): 11 s on 4 vCPUs (AMD EPYC 9R45).", "Our DFT code, HSE06 single point, 2 runs (16 atoms, 54 k-points): 1.8 to 2.6 min each on 16 vCPUs (AMD EPYC).", "Our DFT code, HSE06 single point with band energies (16 atoms, 54 k-points, bands at 4 k-points): 7.6 min on 16 vCPUs (AMD EPYC).", "Our DFT code, r²SCAN single point with band energies (16 atoms, 54 k-points, bands at 4 k-points): 28 s on 4 vCPUs (Intel Xeon 6975P-C).", "Our DFT code, r²SCAN DFPT permittivity and Born charges with their ground state (16 atoms, 36 k-points): 22 min on 4 vCPUs (AMD EPYC 9R45).", "Our DFT code, r²SCAN DFPT Γ-point phonons with their ground state (16 atoms, 36 k-points): 38 min on 16 vCPUs (AMD EPYC).", "pydefect, finite-size charge corrections, 24 runs: 1 to 2 s each on 4 vCPUs, summing to 45 s.", "Its runs, timed or not, include those on the perfect crystal, and any on an element, but not those behind its hull of competing phases."]}}